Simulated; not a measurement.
{"formula": "Tl2TcI2Br4", "space_group": "C2/m", "property": "relaxed structure and formation energy", "method": {"name": "r²SCAN+rVV10", "program": "our DFT code"}, "notes": ["A learned potential took the relaxation's first steps, and DFT finished it. No distortion of lower symmetry was looked for, except any that an order of spins or orbitals brings, so the crystal may be unstable against one.", "The values with spin–orbit coupling rest on a further run, with no atom moved and the spins started along c. All the others leave it out. In our tests on six compounds, our DFT code and VASP differed by 0.01 eV per atom on average in the coupling's effect on the formation energy.", "The hull is built from a list of measured and predicted phases of these elements, in the same method. Most of those were relaxed by a learned potential and then loosely by DFT, which in a few left the potential's cell as it was.", "In our tests the cohesive energies of 22 transition metals missed by 0.4 eV per atom on average, and a compound carries its elements' errors in proportion.", "Without spin–orbit coupling, which lowers free atoms of Tl, Pb, Bi and Po, the cohesive energy is too high.", "The density takes Tc's mass number as 98.", "A label such as Br1 counts that element's sites, in the structure's order.", "The crystal's structure is within 0.1 Å of space group I4/m.", "Our list of phases has no other structure of this formula, so none was compared.", "Technetium has no stable isotope, so this crystal is radioactive.", "Its gap is called direct or indirect in the zone of the magnetic cell, which is twice as large as the crystal's primitive cell and folds its bands.", "Without a U, the gap in r²SCAN+rVV10 of a compound with moments on an open d shell can be several times too narrow.", "r²SCAN+rVV10 can choose the wrong magnetic order, or give one to a crystal that really has none."], "structure": {"cell": {"a": 10.178, "b": 11.17, "c": 7.188, "beta": 135.09}, "sites": [["Tl", "4h", 0, 0.2496, 0.5], ["Tc", "2a", 0, 0, 0], ["I", "4g", 0, 0.2452, 0], ["Br", "4i", 0.1898, 0, 0.4838], ["Br", "4i", 0.2935, 0, 0.1046]], "relaxed_in": "r²SCAN+rVV10", "before_relaxation": {"source": "a calculated one from the Alexandria database", "space_group": "C2/m", "cell": {"a": 13.364, "b": 7.485, "c": 7.787, "beta": 124.15}, "sites": [["Tl", "4i", 0.2492, 0, 0.7861], ["Tc", "2a", 0, 0, 0], ["I", "4i", 0.2419, 0, 0.3152], ["Br", "8j", 0.0381, 0.2384, 0.8116]]}}, "values": {"formation_energy_eV_per_atom": -0.702, "energy_above_hull_meV_per_atom": 0, "cohesive_energy_eV_per_atom": 2.95, "band_gap_eV": 1.38, "gap_is_direct": false, "least_direct_gap_eV": 1.5, "density_g_per_cm3": 6.22, "volume_Å3_per_atom": 32.05, "magnetic_order": "antiferromagnetic", "kind_of_order_is_decided_in_this_method": true, "net_moment_μB_per_formula_unit": 0.0, "formation_energy_with_spin_orbit_eV_per_atom": -0.658, "band_gap_with_spin_orbit_eV": 1.29, "dimensions_of_bonding": 3, "is_polar": false, "nearest_neighbours_Å": {"Tc–Br": 2.51, "Tc–I": 2.74, "Tl–Br": 3.44}, "neighbours": {"Tl": "4 Br at 3.44 Å and 4 I at 3.59 Å", "Tc": "4 Br at 2.51 Å and 2 I at 2.74 Å [TcBr₄I₂ octahedron]", "I": "1 Tc at 2.74 Å and 4 Tl at 3.59 Å", "Br1": "1 Tc at 2.51 Å and 2 Tl at 3.44 Å", "Br2": "1 Tc at 2.51 Å and 2 Tl at 3.44 Å"}, "lowest_mixture_of_other_formulas": [{"formula": "Tl2TcBr6", "space_group": "Fm-3m", "share_of_atoms": 0.667, "formation_energy_eV_per_atom": -0.815, "structure_is_from": "OQMD"}, {"formula": "Tl2TcI6", "space_group": "Fm-3m", "share_of_atoms": 0.333, "formation_energy_eV_per_atom": -0.447, "structure_is_from": "our own calculations"}], "energy_above_that_mixture_meV_per_atom": -10}, "notes_on_the_results": {"notes": ["Through its 4 I and 4 Br, Tl shares edges with 6 Tl and 4 Tc, and corners with 4 Tl. Through its 2 I and 4 Br, Tc shares edges with 8 Tl.", "The formation energy is relative to hcp Tl, hcp Tc, solid I₂ and solid Br₂."], "on_the_method": {"known_error": "On compounds with a large volume per atom in our tests, it missed measured formation enthalpies by 0.06 eV per atom and volumes by 1.7% on average. Its competing phases and elements may have used any of our builds. Put on one zero, their energies agreed within 0.13 meV per atom in nine of ten, but about one magnetic run in fifty ended in another state."}}, "run_times": {"relaxation_and_ground_state": ["The learned potential PET-MAD, first guess at the structure, which DFT may not use (9 atoms): 10 s on 4 vCPUs (AMD EPYC).", "Our DFT code, r²SCAN+rVV10 single point, 10 runs: from 7 s (9 atoms, 3×3×3 k-mesh, light settings) to 24 s (9 atoms, 4×4×4 k-mesh, spin-polarised, light settings) on 4 vCPUs, summing to 2.2 min.", "Our DFT code, r²SCAN+rVV10 single point, 12 runs (spin-polarised, light settings): from 6 s (9 atoms, 4×4×4 k-mesh) to 16 s (18 atoms, 36 k-points) on 16 vCPUs (Intel Xeon), summing to 2.2 min.", "Our DFT code, r²SCAN+rVV10 relaxation, 7 runs (spin-polarised): from 16 s (9 atoms, 128 k-points, 2 steps) to 2.6 min (18 atoms, 64 k-points, 11 steps) on 16 vCPUs (Intel Xeon), summing to 5.8 min.", "Our DFT code, r²SCAN+rVV10 single point with band energies, 3 runs (18 atoms, spin-polarised): from 14 s (12 k-points, bands at 15 k-points) to 86 s (64 k-points, bands at 72 k-points) on 16 vCPUs (Intel Xeon), summing to 2.4 min.", "Our DFT code, r²SCAN+rVV10+SOC single point with band energies (18 atoms, 12 k-points, bands at 15 k-points): 59 s on 16 vCPUs (Intel Xeon).", "Together these used 3.2 vCPU-hours."]}}